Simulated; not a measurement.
{"formula": "LiPaSb2S6", "space_group": "R3", "property": "spin–orbit splittings at the band edges", "method": {"name": "r²SCAN with spin–orbit coupling", "program": "dft", "known_error": "In our tests on 11 semiconductors with no atom heavier than tellurium, r²SCAN's split-off energies were typically 5% under the measured ones (in Carrier and Wei, arXiv:cond-mat/0403409), while its gaps are usually too narrow, and its spin splittings have had only one test against measurement (Sakano et al., arXiv:1205.3005)."}, "notes": ["The bands, and so the gap, were made self-consistent with spin–orbit coupling, with no atom moved.", "Coordinates of k are in the reciprocal axes of the conventional cell.", "The remaining notes are on the crystal's structure and ground state.", "Few compounds of Pa have been made, so a missing competing phase is likelier than usual.", "The gap in r²SCAN+rVV10 is typically 20 to 30% too narrow, by our tests.", "With spin–orbit coupling a gap in r²SCAN+rVV10 is usually too narrow, so it needn't be nearer the real one than the gap without."], "structure": {"cell": {"a": 6.932, "c": 18.166}, "sites": [["Li", "3a", 0, 0, 0], ["Pa", "3a", 0, 0, 0.4886], ["Sb", "3a", 0, 0, 0.3044], ["Sb", "3a", 0, 0, 0.8101], ["S", "9b", 0.0583, 0.6957, 0.0589], ["S", "9b", 0.0634, 0.3535, 0.5623]], "relaxed_in": "r²SCAN+rVV10", "starting_structure": "a calculated one from the Alexandria database"}, "values": {"r²SCAN_gap_without_the_coupling_eV": 1.64, "r²SCAN_gap_with_the_coupling_eV": 1.44, "valence_top_at": "near k = (0, 0, 0.13)", "conduction_bottom_at": "near k = (0, 0, 0.38)", "valence_spin_splitting_meV": 13, "valence_spin_splitting_coefficient_α_eV_Å": 0.25, "conduction_spin_splitting_meV": 120, "conduction_spin_splitting_coefficient_α_eV_Å": 0.63}, "ground_state": {"method": "r²SCAN+rVV10", "program": "dft", "energy_above_hull_meV_per_atom": 71, "magnetic_order": "none"}, "notes_on_the_results": {"notes": ["Without the coupling, neither edge is a threefold level that lies clear of the other bands, so no split-off energy is given.", "Spins at the valence edge: the band's two branches lie 13 meV apart. The edge lies 0.043 Å⁻¹ from Γ, where time reversal makes them meet, and 4.3 meV higher than the band there. Near Γ they part by 2αk, with a linear coefficient α of 0.25 eV Å across [0 0 1] and 0.16 along it. The edge's offset is partly in a direction with less splitting, and parts the levels only as 0.026 Å⁻¹ would at the largest α. The spins mix Rashba's pattern with a radial one. Their component along any one axis makes up at most 42% of their squared length, with each direction of k weighted by its splitting squared. Rashba's pattern makes up 81% of the spins' squared length, with the same weights.", "Spins at the conduction edge: the band's two branches lie 119 meV apart. The edge lies 0.130 Å⁻¹ from Γ, where time reversal makes them meet, and 42 meV lower than the band there. Near Γ they part by 2αk, with a linear coefficient α of 0.63 eV Å along [0 0 1] and next to nothing across it. The spins keep mostly to one axis, along [0 0 1]. Their component along it makes up 100% of their squared length, with each direction of k weighted by its splitting squared. Rashba's pattern makes up 0% of the spins' squared length, with the same weights."]}, "run_times": {"this_property": ["r²SCAN single point, 2 runs (10 atoms): 9 s (50 k-points) and 14 s (162 k-points) on 4 vCPUs (Intel Xeon).", "r²SCAN single point with band energies, 3 runs (10 atoms, 50 k-points): from 11 s (bands at 7 k-points) to 25 s (bands at 41 k-points) on 4 vCPUs (Intel Xeon), summing to 52 s.", "r²SCAN+SOC single point with band energies (10 atoms, 50 k-points, with a search for the band edges over many further k-points): 38 s on 16 vCPUs (Intel Xeon).", "Together these used 15 vCPU-minutes."]}}